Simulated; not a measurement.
{"formula": "AgZnInF6", "space_group": "P-31c", "property": "Seebeck coefficient against doping and temperature", "of": {"carriers": "electrons"}, "method": {"name": "Boltzmann equation at a constant relaxation time, on r²SCAN's bands with spin–orbit coupling", "program": "The DFT code and BoltzTraP2 26.3.1", "known_error": "In our only tests with gaps over 1 eV in r²SCAN, on three oxides and TiCoSb, whose gaps reach 2.2 eV, it fell short of all 14 measured coefficients, typically by a third. Our checks add no k-points between the lines that a note describes, so a value can occasionally be off by several times what they show, above all where many bands cross near an edge, as in a supercell."}, "notes": ["Each mass is that of one parabolic band with as many electrons and the same conductivity or Seebeck coefficient.", "The values without an axis are for grains of all orientations side by side.", "While one sign of carrier conducts, the coefficient depends on how the relaxation time changes with energy, and not on its length. The second set of values has scattering in proportion to the density of states, which in doped crystals missed measurements by more, nearly always falling short, and sometimes had the wrong sign.", "The highest power factor is sought among the dopings of 10¹⁷ to 10²¹ per cm³ that give the coefficient the carriers' own sign, and leave the Fermi level within 0.5 eV of the gap.", "Doping only moves the Fermi level in the static crystal's bands, which is crude at 10²¹ per cm³. Phonon drag and polarons are left out, and whether the crystal can be so doped or so heated isn't calculated.", "The remaining notes are on the crystal's structure and ground state.", "r²SCAN puts Cu's and Ag's filled d levels too high, so such a compound's gap is typically 1 to 2 eV too narrow, and can close."], "values": {"net_doping_per_cm3": [1e+18, 1e+19, 1e+20, 1e+21], "seebeck_coefficient_microvolt_per_K": {"300 K": [-404, -213, -68, null], "600 K": [-494, -298, -124, null], "900 K": [-547, -350, -166, null]}, "seebeck_coefficient_with_scattering_by_density_of_states_microvolt_per_K": {"300 K": [-360, -173, null, null], "600 K": [-448, -254, -89, null], "900 K": [-500, -304, -126, null]}, "seebeck_coefficient_by_axis_microvolt_per_K": {"a": {"300 K": [-404, -213, -68, null], "600 K": [-494, -298, -124, null], "900 K": [-547, -350, -166, null]}, "c": {"300 K": [-404, null, null, null], "600 K": [-494, -298, -124, null], "900 K": [-547, -350, -166, null]}}, "conductivity_over_relaxation_time_1e18_per_ohm_m_s": {"300 K": [0.056, 0.56, 5.5, null], "600 K": [0.055, 0.55, 5.4, null], "900 K": [0.054, 0.54, 5.3, null]}, "conductivity_over_relaxation_time_by_axis_1e18_per_ohm_m_s": {"a": {"300 K": [0.058, 0.58, 5.7, null], "600 K": [0.057, 0.57, 5.6, null], "900 K": [0.056, 0.56, 5.5, null]}, "c": {"300 K": [0.052, null, 5.0, null], "600 K": [0.051, 0.51, 5.0, null], "900 K": [0.05, 0.5, 4.9, null]}}, "fermi_level_above_the_conduction_band_bottom_eV": {"300 K": [-0.06, 0.01, 0.15, null], "600 K": [-0.17, -0.04, 0.14, null], "900 K": [-0.3, -0.11, 0.11, null]}, "conductivity_mass_in_electron_masses": {"300 K": [0.5, 0.5, 0.52, null], "600 K": [0.51, 0.51, 0.52, null], "900 K": [0.52, 0.52, 0.53, null]}, "seebeck_mass_in_electron_masses": {"300 K": [0.5, 0.5, 0.5, null], "600 K": [0.5, 0.5, 0.5, null], "900 K": [0.5, 0.5, 0.51, null]}, "highest_power_factor_over_relaxation_time_1e10_W_per_m_K2_s": {"300 K": 3.0, "600 K": 8.3, "900 K": 15}, "doping_at_that_power_factor_per_cm3": {"300 K": 3e+19, "600 K": 9e+19, "900 K": 2e+20}, "seebeck_coefficient_at_that_power_factor_microvolt_per_K": {"300 K": -130, "600 K": -131, "900 K": -132}, "gap_of_these_bands_eV": 1.95}, "structure": {"cell": {"a": 5.514, "c": 9.975}, "sites": [["Ag", "2b", 0, 0, 0], ["Zn", "2c", "1/3", "2/3", 0.25], ["In", "2d", "2/3", "1/3", 0.25], ["F", "12i", 0.0069, 0.3722, 0.1404]], "relaxed_in": "r²SCAN", "starting_structure": "a calculated one from the Alexandria database"}, "ground_state": {"method": "r²SCAN", "program": "dft", "energy_above_hull_meV_per_atom": 37, "magnetic_order": "none"}, "notes_on_the_results": {"notes": ["The bands have a gap of 1.95 eV, against a gap of 2.02 eV without spin–orbit coupling.", "Within 0.3 eV of their bottom, the conduction bands have minima at Γ (one valley).", "The sums count the calculated bands' states within 1.2 eV of the band edges, with BoltzTraP2's limit on the Fermi function's argument (fd._FD_XMAX) set to 60. For the second set, our script finds the mean squared velocity at each energy in bins of 0.005 meV, on up to eight randomly shifted k-meshes.", "BoltzTraP2 interpolated the bands from 150 k-points that symmetry leaves distinct, and misses further points near the edges by about 2 meV. The crystal's lattice planes lie up to 10.0 Å apart, so each k-point near a band edge was put on a line of 16 across the zone, at right angles to those planes. As a check, the sums were repeated with lines of half as many, and with a Fourier series that is smoother from one line to the next, each time with other random shifts. That changes the given tables of Seebeck coefficients and conductivities by 5% or less, with a coefficient's size taken as at least 86 μV/K and at most 500. Any that it changes by over 5%, or doesn't give, is null, as is an axis's coefficient wherever its conductivity is. So is any mass or power factor that rests on one, or itself changes by over 10%, or whose best doping isn't settled.", "A Seebeck coefficient is also null where the Fermi level would lie over 0.5 eV beyond the gap, which wasn't calculated."]}, "run_times": {"this_property": ["r²SCAN+SOC single point with band energies, 2 runs (18 atoms, 48 k-points): 13 s (bands at 28 k-points) and 24 s (bands at 44 k-points) on 16 vCPUs.", "r²SCAN+SOC single point with band energies (18 atoms, 48 k-points, bands at 112 k-points): 93 s on 16 vCPUs (Intel Xeon).", "BoltzTraP2, band interpolation and Boltzmann transport, 3 runs (18 atoms, 12 bands): from 17 s (78 irreducible k-points) to 24 s (150 irreducible k-points) on 4 vCPUs (AMD EPYC), summing to 64 s.", "BoltzTraP2, band interpolation and search for valleys (18 atoms, 12 bands, 44 irreducible k-points): 2 s on 4 vCPUs (AMD EPYC).", "Together these used 39 vCPU-minutes."]}}